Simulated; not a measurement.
{"formula": "Zr3TiC2Se2", "space_group": "P3m1", "property": "optical response and colour of a metal", "method": {"name": "r²SCAN", "program": "dft", "known_error": "In our tests on 21 metals, its reflectance near 633 nm missed the measured one by 4 percentage points in the median, but by 19 to 28 in copper, TiN and AuAl₂, and in an earlier test by 38 in VN."}, "notes": ["The spectrum is that of independent particles, without local fields or spin–orbit coupling. The free electrons' damping isn't calculated, but taken as 0.1 eV. The transitions between bands are smeared by 0.1 eV, and their lifetimes, which would smooth peaks and dips, are left out.", "A reflectance is a flat surface's at normal incidence, and the colour is that of its mirror reflection in daylight. They and ε are means over polarisations. The film is free-standing and has that mean ε, and the sunlight is AM1.5G. The sphere is far smaller than the wavelength, and a value for a range is a mean over photon energy. The dip is the lowest clear local minimum from 390 to 750 nm, and its place is only rough.", "The lowest plasmon is taken as the first energy at which ε₁ rises through zero with an ε₂ under 2, or under 5 if that zero is sharp. The strongest peak of energy loss can lie far higher. Over 8 eV ε₁ often grazes zero, so the plasmon can be many eV wide, and another zero could have counted. Its energy hasn't been tested against measurement."], "values": {"unscreened_plasma_energy_of_free_electrons_eV": 2.7, "least_unscreened_plasma_energy_over_polarisations_eV": 2.03, "polarisation_of_plasmon_and_onset": "across c", "lowest_plasmon_eV": 20.23, "interband_onset_eV": null, "reflectance_percent": {"450 nm": 33, "550 nm": 39, "633 nm": 48, "650 nm": 49}, "permittivity_at_633_nm": {"ε1": -0.16, "ε2": 10}, "dip_in_reflectance": {"wavelength_nm": 430, "reflectance_percent": 31}, "interband_ε2": {"0.5 eV": 44, "0.75 eV": 38, "1 eV": 34, "1.25 eV": 27, "1.5 eV": 20, "2 eV": 9.7, "3 eV": 8.7, "5 eV": 11}, "plasmonic_quality_−ε1/ε2_at_633_nm": 0.02, "colour_CIELAB": {"L*": 70, "a*": 3, "b*": 9, "C*": 9}, "sunlight_absorbed_by_an_opaque_piece_percent": 49, "daylight_through_a_10_nm_film_percent": 43, "width_of_hyperbolic_range_eV": 0.0, "absorption_of_a_small_sphere_in_water_um2_per_um3": {"400 to 700 nm": 19, "700 to 1350 nm": 6.0}, "mean_interband_ε2_from_800_to_2500_nm": 32}, "structure": {"cell": {"a": 3.434, "c": 12.335}, "sites": [["Zr", "1a", 0, 0, 0], ["Zr", "1a", 0, 0, 0.3173], ["Zr", "1b", "1/3", "2/3", 0.515], ["Ti", "1b", "1/3", "2/3", 0.8174], ["C", "1c", "2/3", "1/3", 0.416], ["C", "1c", "2/3", "1/3", 0.9013], ["Se", "1a", 0, 0, 0.6732], ["Se", "1b", "1/3", "2/3", 0.159]], "relaxed_in": "r²SCAN", "starting_structure": "a calculated one from the Open Quantum Materials Database"}, "ground_state": {"method": "r²SCAN", "program": "dft", "energy_above_hull_meV_per_atom": 20, "magnetic_order": "none"}, "notes_on_the_results": {"notes": ["The free electrons' plasma energy is 2.70 eV (3.0 across c and 2.0 along c). The plasmon is given for light polarised across c, where the crystal conducts best. That polarisation's ε₁ first rises through zero at 0.68 eV, but with an ε₂ of 46 that is too damped to count as a plasmon. The lowest zero that is sharp, or has little loss, is the plasmon at 20.23 eV.", "Up to 8 eV, the mean ε₂ of the transitions between bands has a local peak of 12 at 4.5 eV. For light polarised across c, the ε₂ of the transitions between bands is already over 1 at 0.3 eV, the lowest energy that is looked at, so no onset is given. A clear window, in which it stays under 1 just above the plasmon, is looked for only where the plasmon lies under 5 eV.", "At 633 nm, by axis, ε is −4.1 + 9.9i across c and 7.8 + 11i along c. Depending on the polarisation, it reflects 53% across c and 38% along c, a contrast of 15 points.", "Between 0.5 and 5 eV, a small sphere of it in water absorbs with its most prominent peak at 2.60 eV, where its cross-section for each volume is 22 μm² per μm³ and ε is 1.4 + 6.6i for the polarisation that absorbs most. By 5 eV that cross-section has risen further, to 40. The sphere's plasmon needs ε₁ near −3.5 and a small ε₂.", "From 0.87 eV to 2.24 eV, ε₁ is negative for one polarisation and positive for another, and that is the widest of several such stretches. But to count as hyperbolic it has to be larger in size than ε₂ in both, and no such range is 0.05 eV wide. Within that stretch it comes nearest at 1.80 eV, where ε is −6.3 + 12i across c and 6.5 + 13i along c."]}, "run_times": {"this_property": ["r²SCAN single point with independent-particle optics (8 atoms, 676 k-points, 104 bands, k·p interpolation between the k-points): 94 s on 4 vCPUs (AMD EPYC)."]}}